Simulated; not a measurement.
{"formula": "Cu2InGaTe2Se2", "space_group": "C2", "property": "point defect", "of": {"defect": "Te vacancy"}, "method": {"name": "DD-RSH-CAM supercell at one k-point, with the atoms held where r²SCAN+rVV10 left them after a search in PBEsol, and corrected for its size", "program": "VASP 6.6.1, with our DFT code for the band gap and the permittivities, and pydefect 0.10.1 for the correction", "known_error": "Seven anion vacancies' levels were 0.2 eV from measured ones on average."}, "notes": ["Those differ slightly, which adds to the error of any difference between the runs, and can by itself fail a check.", "VASP then ran DD-RSH-CAM on four of the defect's structures and on the perfect cell, with the atoms held. Those are the states that were stable in r²SCAN or might become so, and the hybrid hasn't tested any other charge. The valence-band top is the perfect cell's highest level, moved by r²SCAN's step from its k-point to the true top, and the gap of 1.3 eV is DD-RSH-CAM's by our DFT code. These values leave out spin–orbit coupling, which narrows the ground state's gap by 0.11 eV. DD-RSH-CAM's share of exact exchange falls from 100% at short range to 9% at long range, which is the inverse of the crystal's electronic permittivity, and is half way between at 0.4 Å. In our tests DD-RSH-CAM gives Cu₂O its measured gap, but makes those of CuCl, CuBr and CuI 0.5 to 0.8 eV too wide.", "Only the nearest neighbours are listed, so longer bonds may be left out.", "The remaining notes are on the crystal's structure and ground state.", "r²SCAN+rVV10 puts Cu's and Ag's filled d levels too high, so such a compound's gap is typically 0.6 to 1.1 eV too narrow, and can close.", "With spin–orbit coupling a gap in r²SCAN+rVV10 is usually too narrow, so it needn't be nearer the real one than the gap without."], "caution": "Some of these results are doubtful; see the notes after them.", "values": {"host_band_gap_eV": 1.29, "further_charges_may_be_stable": true}, "structure": {"cell": {"a": 8.336, "b": 11.744, "c": 5.893, "beta": 134.89}, "sites": [["Cu", "2a", 0, 0, 0], ["Cu", "2b", 0, 0.2748, 0.5], ["In", "2a", 0, 0.5055, 0], ["Ga", "2b", 0, 0.769, 0.5], ["Te", "4c", 0.2236, 0.1433, 0.9858], ["Se", "4c", 0.2354, 0.8826, 0.4725]], "relaxed_in": "r²SCAN+rVV10", "starting_structure": "a calculated one from the Materials Project"}, "ground_state": {"method": "r²SCAN+rVV10", "program": "our DFT code", "energy_above_hull_meV_per_atom": 34, "magnetic_order": "none"}, "notes_on_the_results": {"notes": ["Charges from +2 to −2 were calculated, in a supercell of 48 atoms whose images lie 11.0 Å apart. There, at one mean-value k-point, away from Γ, VASP relaxed 13 defect structures with PBEsol, and then, with r²SCAN+rVV10, the best at each charge that the defect held. A relaxation stops, often at its first step in the second functional, once it is predicted to gain under 4 meV more in the first or 8 meV in the second, and that gain is counted. One that runs out of steps may have up to 50 meV left. The size correction (after Kumagai and Oba) uses a static permittivity of 12.0 to 12.6 by axis, from our DFT code's perturbation theory with r²SCAN. That functional gives this crystal a direct gap of only 0.38 eV, so the permittivity is a rough one, from a coarse k-mesh that avoids the points of high symmetry.", "As the Fermi level rises through the gap, the defect's charge goes from +2 to 0, then −2. (+2/0) lies 0.12 eV above the valence-band top and 1.17 eV below the conduction-band bottom. It takes more than one electron at once, and there the charge +1 lies at most 0.12 eV higher (which is what a free hole adds to the charge of 0), so the size of any negative U isn't known. (0/−2) lies 0.88 eV above the valence-band top and 0.41 eV below the conduction-band bottom. It takes more than one electron at once, but there the charge −1 lies 0.03 eV higher, so near that a negative U isn't shown.", "Counting from the valence-band top, the study from r²SCAN+rVV10's energies, in HSE06's gap of 1.0 eV, has (+2/−1) at 0.26 eV; (−1/−2) at 0.29 eV. That puts (+2/−1) 0.72 eV and (−1/−2) 0.68 eV below HSE06's conduction-band bottom.", "At a charge of +2, its 2 nearest Cu (at first 2.55 Å away) move about 0.5 Å outwards, its nearest Ga (at first 2.61 Å away) moves about 0.45 Å outwards, and its nearest In (at first 2.77 Å away) moves about 0.55 Å outwards. At a charge of 0, its 2 nearest Cu (at first 2.55 Å away) move about 0.35 Å outwards, its nearest Ga (at first 2.61 Å away) moves about 0.45 Å inwards, and its nearest In (at first 2.77 Å away) moves about 0.9 Å inwards. At a charge of −2, one In atom nearby moves 1.1 Å towards the site, and then has 1 Cu at 2.77 Å, 2 Se at 2.86 to 2.99 Å, 1 Te at 3.18 Å and 1 Ga at 3.35 Å.", "That near the valence-band top, and at so high a charge, (+2/0) may not lie in the gap at all, given the error of the correction for the cell's size.", "The study in r²SCAN has these doubts, which the hybrid hasn't tested. With the Fermi level at the valence-band top, Se on Te's site and a distant vacancy of Se together cost 0.6 eV less, so there this vacancy may turn into such a pair."]}, "run_times": {"this_property": ["Our DFT code, r²SCAN DFPT permittivity and Born charges with their ground state (8 atoms, 200 k-points, further k-points of its own for the field's response): 14 s on one H100 GPU.", "Our DFT code, RPA@r²SCAN dielectric matrix at one q-point with its ground state (8 atoms, 4 k-points, 853 empty bands, 150 eV screening cutoff): 33 s on 16 vCPUs (AMD EPYC).", "Our DFT code, DD-RSH-CAM single point (8 atoms, 75 k-points): 2.2 min on 16 vCPUs (AMD EPYC).", "Our DFT code, DD-RSH-CAM's screened stand-in single point with band energies (8 atoms, 75 k-points, bands at 2 k-points): 2.6 min on 16 vCPUs (AMD EPYC).", "Our DFT code, r²SCAN single point, 2 runs (8 atoms): 21 s (48 k-points) and 23 s (200 k-points) on 4 vCPUs.", "Our DFT code, r²SCAN single point with band energies (8 atoms, 128 k-points, bands at 180 k-points): 18 s on 16 vCPUs (AMD EPYC).", "Our DFT code, r²SCAN single point with band energies, 2 runs (8 atoms): 15 s (128 k-points, bands at 5 k-points) and 19 s (112 k-points, bands at 4 k-points) on 4 vCPUs.", "Our DFT code, HSE06 single point with band energies (8 atoms, 75 k-points, bands at 2 k-points): 2.3 min on 16 vCPUs (AMD EPYC).", "Our DFT code, HSE06 single point (8 atoms, 75 k-points): 77 s on 16 vCPUs (AMD EPYC).", "Our DFT code, r²SCAN DFPT permittivity and Born charges with their ground state (8 atoms, 45 k-points): 8.3 min on 4 vCPUs (Intel Xeon 6975P-C).", "Our DFT code, r²SCAN DFPT Γ-point phonons with their ground state (8 atoms, 45 k-points): 45 min on 4 vCPUs (Intel Xeon 6975P-C).", "pydefect, finite-size charge corrections, 16 runs: 2 to 3 s each on 4 vCPUs, summing to 35 s.", "Its runs, timed or not, include those on the perfect crystal, and the semilocal search for the defect's structures."]}}